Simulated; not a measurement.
{"formula": "K5Na(S2O6)2Cl2", "space_group": "P4/mnc", "property": "lattice thermal conductivity", "of": {"temperature_K": 300}, "method": {"name": "harmonic phonons by finite displacements in r²SCAN", "program": "Our DFT code for the forces and phonopy 4.13 for the interpolation, with our own scripts for the force constants and sums", "known_error": "In our tests of r²SCAN, 11 of 136 crystals with a measured structure had an imaginary mode, and in 7 crystals whose lowest mode was at 20i to 73i cm⁻¹, VASP's lay within 9 cm⁻¹ of it."}, "notes": ["The remaining notes are on the crystal's structure and ground state.", "The gap in r²SCAN is typically 20 to 30% too narrow, by our tests."], "caution": "Some of these results are doubtful; see the notes after them.", "values": {"conductivity_W_per_m_K": null}, "structure": {"cell": {"a": 8.511, "c": 11.563}, "sites": [["K", "2a", 0, 0, 0], ["K", "8g", 0.1843, 0.6843, 0.25], ["Na", "2b", 0, 0, 0.5], ["S", "8h", 0.1039, 0.4288, 0], ["Cl", "4e", 0, 0, 0.2644], ["O", "8h", 0.2299, 0.5451, 0], ["O", "16i", 0.0926, 0.3355, 0.1058]], "relaxed_in": "r²SCAN", "starting_structure": "a calculated one from the Materials Project"}, "ground_state": {"method": "r²SCAN", "program": "our DFT code", "energy_above_hull_meV_per_atom": 18, "magnetic_order": "none"}, "notes_on_the_results": {"notes": ["No conductivity was calculated, since the Boltzmann equation needs every phonon to be real.", "There are imaginary modes at 6 of the 6 wavevectors that were calculated. The lowest calculated mode is 49i cm⁻¹ at M. It has 88% of its kinetic energy on O. O moves furthest. So the crystal would distort at 0 K, unless zero-point motion prevents it. Heat can make such a structure stable, which harmonic phonons can't show."]}, "run_times": {"this_property": ["Our DFT code, r²SCAN single point (48 atoms, 16 k-points): 43 s on 4 vCPUs (AMD EPYC).", "Our DFT code, r²SCAN single point, 95 runs: from 15 s (48 atoms, 16 k-points) to 64 s (96 atoms, 8 k-points) on 16 vCPUs, summing to 48 min.", "Our DFT code, r²SCAN DFPT permittivity and Born charges with their ground state (48 atoms, 18 k-points, further k-points of its own for the field's response): 31 s on 16 vCPUs (AMD EPYC).", "phonopy, phonon spectrum and thermal properties from given force constants (48 atoms): 9 s on 4 vCPUs (AMD EPYC).", "phonopy, phonon density of states from given force constants (48 atoms): 3 s on 4 vCPUs (AMD EPYC).", "Together these used 13 vCPU-hours."]}}